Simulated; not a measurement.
{"formula": "CaMgZn", "space_group": "Pnma", "property": "relaxed structure and formation energy", "method": {"name": "r²SCAN", "program": "dft", "known_error": "On alloys and other crystals with few anions or none in our tests, it missed measured formation enthalpies by 0.05 eV per atom and volumes by 1.5% on average. Its competing phases and elements may have used any of our builds. Put on one zero, their energies agreed within 0.13 meV per atom in nine of ten, but about one magnetic run in fifty ended in another state."}, "notes": ["A learned potential took the relaxation's first steps, and DFT finished it. No distortion of lower symmetry was looked for, except any that an order of spins or orbitals brings, so the crystal may be unstable against one.", "The hull is built from a list of measured and predicted phases of these elements, in the same method. Most of those were relaxed by a learned potential and then loosely by DFT, which in a few left the potential's cell as it was.", "The states at the Fermi level are averaged over about 0.1 eV.", "The formation energy is relative to fcc Ca, hcp Mg and hcp Zn."], "caution": "Some of these results are doubtful; see the notes after them.", "values": {"formation_energy_eV_per_atom": -0.207, "energy_above_hull_meV_per_atom": 17, "cohesive_energy_eV_per_atom": 1.96, "band_gap_eV": 0.0, "states_at_fermi_level_per_eV_per_atom": 0.54, "unenhanced_sommerfeld_coefficient_mJ_per_K2_per_mol_of_atoms": 1.27, "density_g_per_cm3": 2.93, "volume_Å3_per_atom": 24.51, "magnetic_order": "none", "dimensions_of_bonding": 3, "is_polar": false, "nearest_neighbours_Å": {"Mg–Zn": 2.83, "Ca–Zn": 3.18}, "neighbours": {"Ca": "5 Zn (2 at 3.18, 2 at 3.19 and 1 at 3.26 Å), 6 Mg at 3.45 to 3.57 Å and 2 Ca at 3.83 Å", "Mg": "4 Zn (2 at 2.83, 1 at 2.88 and 1 at 2.92 Å), 2 Mg at 3.25 Å and 6 Ca at 3.45 to 3.57 Å [distorted cuboctahedron]", "Zn": "4 Mg (2 at 2.83, 1 at 2.88 and 1 at 2.92 Å) and 5 Ca (2 at 3.18, 2 at 3.19 and 1 at 3.26 Å)"}, "lowest_mixture_of_other_formulas": [{"formula": "CaMg2", "space_group": "P6_3/mmc", "share_of_atoms": 0.5, "formation_energy_eV_per_atom": -0.131, "structure_is_from": "the Materials Project"}, {"formula": "CaZn2", "space_group": "Imma", "share_of_atoms": 0.5, "formation_energy_eV_per_atom": -0.318, "structure_is_from": "the Materials Project"}], "energy_above_that_mixture_meV_per_atom": 17}, "structure": {"cell": {"a": 7.566, "b": 4.424, "c": 8.788}, "sites": [["Ca", "4c", 0.0281, 0.25, 0.1766], ["Mg", "4c", 0.1425, 0.25, 0.5569], ["Zn", "4c", 0.2716, 0.25, 0.8701]], "relaxed_in": "r²SCAN", "before_relaxation": {"source": "a calculated one from the Alexandria database", "space_group": "Pnma", "cell": {"a": 7.55, "b": 4.486, "c": 8.81}, "sites": [["Ca", "4c", 0.0287, 0.25, 0.1766], ["Mg", "4c", 0.1424, 0.25, 0.5565], ["Zn", "4c", 0.2719, 0.25, 0.8704]]}}, "notes_on_the_results": {"notes": ["Learned potentials relaxed some other structures of this formula and put them higher, and DFT didn't calculate them, so one may still be lower. The nearest is in space group Amm2, and is estimated to lie about 25 meV per atom higher.", "The relaxed crystal is itself among the listed phases, one from Alexandria.", "No lower state came from starting with parallel or opposed spins."]}, "run_times": {"relaxation_and_ground_state": ["The learned potential PET-MAD, first guess at the structure, which DFT may not use (12 atoms): 14 s on 4 vCPUs (Intel Xeon).", "r²SCAN single point, 7 runs (12 atoms): from 12 s (108 k-points, light settings) to 62 s (108 k-points, spin-polarised, light settings) on 4 vCPUs (AMD EPYC), summing to 4.0 min.", "r²SCAN single point, 4 runs: from 10 s (12 atoms, 320 k-points) to 22 s (24 atoms, 54 k-points, spin-polarised, light settings) on 16 vCPUs (AMD EPYC), summing to 64 s.", "r²SCAN relaxation, 2 runs (12 atoms): 13 s (144 k-points, 5 steps) and 23 s (320 k-points, 6 steps) on 16 vCPUs (AMD EPYC).", "r²SCAN single point with band energies (12 atoms, 168 k-points, bands at 158 k-points): 11 s on 16 vCPUs (AMD EPYC).", "Together these used 47 vCPU-minutes."]}}